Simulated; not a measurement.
{"formula": "ScPd2In", "space_group": "Fm-3m", "property": "optical response and colour of a metal", "method": {"name": "r²SCAN", "program": "dft", "known_error": "In our tests on 21 metals, its reflectance near 633 nm missed the measured one by 4 percentage points in the median, but by 19 to 28 in copper, TiN and AuAl₂, and in an earlier test by 38 in VN."}, "notes": ["The spectrum is that of independent particles, without local fields or spin–orbit coupling. The free electrons' damping isn't calculated, but taken as 0.1 eV. The transitions between bands are smeared by 0.1 eV, and their lifetimes, which would smooth peaks and dips, are left out.", "A reflectance is a flat surface's at normal incidence, and the colour is that of its mirror reflection in daylight. They and ε are means over polarisations. The film is free-standing and has that mean ε, and the sunlight is AM1.5G. The sphere is far smaller than the wavelength, and a value for a range is a mean over photon energy. The dip is the lowest clear local minimum from 390 to 750 nm, and its place is only rough.", "The lowest plasmon is taken as the first energy at which ε₁ rises through zero with an ε₂ under 2, or under 5 if that zero is sharp. The strongest peak of energy loss can lie far higher. Over 8 eV ε₁ often grazes zero, so the plasmon can be many eV wide, and another zero could have counted. Its energy hasn't been tested against measurement."], "structure": {"cell": {"a": 6.531}, "sites": [["Sc", "4a", 0, 0, 0], ["Pd", "8c", 0.25, 0.25, 0.25], ["In", "4b", 0.5, 0.5, 0.5]], "relaxed_in": "r²SCAN", "starting_structure": "a calculated one from the Materials Project"}, "values": {"unscreened_plasma_energy_of_free_electrons_eV": 5.9, "lowest_plasmon_eV": 11.81, "interband_onset_eV": null, "reflectance_percent": {"450 nm": 34, "550 nm": 31, "633 nm": 51, "650 nm": 58}, "permittivity_at_633_nm": {"ε1": -3.6, "ε2": 5.2}, "dip_in_reflectance": {"wavelength_nm": 560, "reflectance_percent": 30}, "interband_ε2": {"0.5 eV": 37, "0.75 eV": 24, "1 eV": 18, "1.25 eV": 30, "1.5 eV": 11, "2 eV": 4.8, "3 eV": 9.4, "5 eV": 9.5}, "plasmonic_quality_−ε1/ε2_at_633_nm": 0.68, "colour_CIELAB": {"L*": 65, "a*": 12, "b*": 0, "C*": 12}, "sunlight_absorbed_by_an_opaque_piece_percent": 39, "daylight_through_a_10_nm_film_percent": 53, "absorption_of_a_small_sphere_in_water_um2_per_um3": {"400 to 700 nm": 24, "700 to 1350 nm": 5.5}, "mean_interband_ε2_from_800_to_2500_nm": 22}, "ground_state": {"method": "r²SCAN", "program": "dft", "energy_above_hull_meV_per_atom": 0, "magnetic_order": "none"}, "notes_on_the_results": {"notes": ["The mean ε₁ first rises through zero at 2.12 eV, but with an ε₂ of 5.5 that is too damped to count as a plasmon. The lowest zero that is sharp, or has little loss, is the plasmon at 11.81 eV.", "Up to 8 eV, the mean ε₂ of the transitions between bands has local peaks of 31 at 1.2 eV and 14 at 3.6 eV. It is already over 1 at 0.3 eV, the lowest energy that is looked at, so no onset is given. A clear window, in which it stays under 1 just above the plasmon, is looked for only where the plasmon lies under 5 eV.", "Between 0.5 and 5 eV, a small sphere of it in water absorbs with its most prominent peak at 1.98 eV, where its cross-section for each volume is 41 μm² per μm³ and ε is −3.1 + 5.2i. By 5 eV that cross-section has risen further, to 53. The sphere's plasmon needs ε₁ near −3.5 and a small ε₂."]}, "run_times": {"this_property": ["r²SCAN single point with independent-particle optics (4 atoms, 1,024 k-points, 37 empty bands): 46 s on 4 vCPUs (AMD EPYC)."]}}